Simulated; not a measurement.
{"formula": "C24H24CoN6O4", "space_group": "P-1", "property": "refractive index and optical absorption", "method": {"name": "r²SCAN+rVV10 by independent particles, moved to HSE06's gap, without excitons, local fields, phonons or spin–orbit coupling", "program": "dft", "known_error": "We have no test on magnets, and in our tests on 54 other crystals with direct gaps over 1.2 eV, it missed the refractive index measured below the gap by 3% on average."}, "notes": ["The onsets share the error of HSE06's gap. In our tests on 44 magnetic insulators of 3d metals, HSE06 missed the measured gap, mostly an edge of absorption, by 0.7 eV on average, and was usually too wide.", "Coordinates of k are in the reciprocal axes of the conventional cell.", "The remaining notes are on the crystal's structure and ground state.", "Without a U, the gap in r²SCAN+rVV10 of a compound with moments on an open d shell can be several times too narrow.", "r²SCAN+rVV10 can choose the wrong magnetic order, or give one to a crystal that really has none."], "caution": "Some of these results are doubtful; see the notes after them.", "values": {"refractive_index_at_long_wavelengths": 1.73, "electronic_permittivity": 2.99, "refractive_index_at_589_nm": 1.76, "refractive_index_at_589_nm_by_polarisation": {"at 43° from c": 1.61, "at 16° from b": 1.81, "at 35° from a": 1.85}, "birefringence_at_long_wavelengths": 0.221, "birefringence_at_589_nm": 0.237, "abbe_number": 35, "onset_of_direct_absorption_at_1_per_μm_eV": 3.88, "onset_above_band_gap_eV": 0.12, "onset_of_direct_absorption_at_10_per_μm_eV": 5.79, "direct_absorption_at_589_nm_per_μm": 0, "efficiency_of_an_ideal_solar_cell_0.5_μm_thick_by_direct_absorption_percent": 0.1}, "structure": {"cell": {"a": 5.002, "b": 9.196, "c": 11.423, "alpha": 92.64, "beta": 87.97, "gamma": 77.3}, "sites": [["N", "2i", 0.1003, 0.9205, 0.166], ["N", "2i", 0.1034, 0.8025, 0.3269], ["N", "2i", 0.3098, 0.8759, 0.3356], ["H", "2i", 0.0202, 0.5708, 0.6707], ["H", "2i", 0.0728, 0.2121, 0.508], ["H", "2i", 0.1182, 0.345, 0.6151], ["H", "2i", 0.1914, 0.2143, 0.8004], ["H", "2i", 0.132, 0.407, 0.9034], ["H", "2i", 0.2772, 0.31, 0.2651], ["H", "2i", 0.1958, 0.6623, 0.87], ["H", "2i", 0.3006, 0.7971, 0.7092], ["H", "2i", 0.1983, 0.4985, 0.2327], ["H", "2i", 0.1769, 0.8718, 0.5769], ["H", "2i", 0.4406, 0.0136, 0.2111], ["H", "2i", 0.4794, 0.1453, 0.3936], ["Co", "1a", 0, 0, 0], ["C", "2i", 0.0197, 0.1698, 0.7741], ["C", "2i", 0.0325, 0.7121, 0.4204], ["C", "2i", 0.1949, 0.4221, 0.303], ["C", "2i", 0.2787, 0.6036, 0.4615], ["C", "2i", 0.2964, 0.4472, 0.9437], ["C", "2i", 0.2997, 0.9457, 0.2367], ["C", "2i", 0.3295, 0.5902, 0.926], ["C", "2i", 0.3545, 0.4607, 0.4048], ["C", "2i", 0.3493, 0.7993, 0.6152], ["C", "2i", 0.4264, 0.2029, 0.0408], ["C", "2i", 0.4232, 0.6448, 0.5562], ["C", "2i", 0.4663, 0.3557, 0.0176], ["O", "2i", 0.1927, 0.1777, 0.0241], ["O", "2i", 0.3739, 0.8883, 0.9199]], "relaxed_in": "r²SCAN+rVV10", "starting_structure": "a measured one from the Crystallography Open Database"}, "ground_state": {"method": "r²SCAN+rVV10", "program": "dft", "energy_above_hull_meV_per_atom": 187, "magnetic_order": "ferromagnetic", "kind_of_order_is_decided_in_this_method": false}, "notes_on_the_results": {"notes": ["Every transition is moved up by 2.11 eV, which makes the least direct gap 3.80 eV, as in HSE06. The band gap in HSE06 is 3.77 eV, and without a phonon or the flip of a spin nothing is absorbed between the two.", "The transition across r²SCAN+rVV10's least direct gap, at the zone-boundary point k = (0, 0.5, 0), is forbidden or nearly so: its Kane energy 2|p|²/m is under 0.01 eV. The first transition at that point whose mean Kane energy is 1 eV or more lies 2.66 eV higher.", "Some polarisation reaches 1 per μm at 3.85 eV, and at 5.28 eV all of them do, a spread of 1.43 eV. The first polarisation lies at 33° from a and the last at 23° from c, 64° apart. In between, the strongest absorption falls back to 0.02 per μm, at 4.68 eV.", "Up to 11 eV, the mean ε₂, smoothed, has peaks of 0.41 at 4.3 eV, 3.3 at 6.6 eV and 2.0 at 8.8 eV.", "The shift exceeds the gap that it corrects, so the strength of the absorption near the edge is uncertain. Where that absorption is strong, the index is uncertain too, even at long wavelengths. In a magnet one shift for all transitions is crude, and those within an ion's own shell, which colour many such crystals, are missing.", "The remaining notes are on the crystal's structure and ground state.", "Its volume ends 5% smaller than in the measured structure from which it began.", "The magnetic order is undecided, since the lowest states are too close to rank with confidence."]}, "run_times": {"this_property": ["HSE06 single point with band energies (59 atoms, 16 k-points, bands at 4 k-points, spin-polarised): 96 s on 32 vCPUs (AMD EPYC).", "r²SCAN+rVV10 single point with independent-particle optics, 2 runs (59 atoms, 96 k-points, spin-polarised): 4.3 min (1 k-point for the optics, 80 empty bands) and 73 min (137 empty bands) on 16 vCPUs.", "Together these used 21 vCPU-hours."]}}